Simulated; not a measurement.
{"material": "monolayer h-BN on Ni(111)", "family": "monolayer boron nitride on conductors", "design": {"channel": "h-BN", "contact": "Ni", "face": null}, "system": "monolayer h-BN on Ni(111)", "channel": "h-BN", "contact": "Ni", "contact_structure": "fcc", "contact_face": "(111)", "method": "One unstrained sheet on a slab of the contact, relaxed in r²SCAN+rVV10 by our DFT code, with 0.1 eV of Gaussian smearing, from a structure that the learned potential PET-MAD had chosen and relaxed. The free sheet's HSE06 band edges, with spin–orbit shifts from r²SCAN in VASP, are placed by the electrostatic potential at the sheet's innermost atoms. The values are the cells' weighted mean.", "check_against_measurements": {"summary": "Against published spectra on nine clean conductors (graphite, and faces of Cu, Ni, Pt, Ir, Rh and Ru, such as those of Fernandez et al.), the hole barriers were all too low, by 0.49 eV on average. The change from one contact to another was 0.40 eV off (root mean square), against 0.93 for predicting no change, or 0.39 against 0.52 without Ni. Rh counts at the upper of its two bands, and Ru at an upper band that was read by eye from a figure of Brugger et al. (2008). With the value that they state, the change is 1.14 eV off, against 1.44. A tenth measured contact gave no result. The other properties, the metallic compounds and the layered conductors but graphite weren't compared. These figures are from single relaxations, with no second start close to the contact.", "properties": {"hole barrier": {"bar": "missed, with an error in a change of 1.14 eV if Ru counts at its source's own value, against a bar of 0.40 and 1.44 for predicting no change, though the least resolved change rests on the 0.40 eV that its upper band gives", "least_change_taken_as_resolved": "0.4 eV"}}}, "known_limit": "A grown sheet's large moiré, with its tightly and loosely bound regions, isn't represented. Free h-BN's calculated conduction edge lies at Γ and near the vacuum level, so it is probably a diffuse state outside the sheet, which a contact would move. It was shifted rigidly all the same. The barrier to the sheet's own band at K is about 0.5 eV higher.", "limits": "This is an ideal, clean and static contact to an undoped sheet, unlike a metal that is evaporated straight onto one. The free sheet's edges are moved rigidly, which leaves out the contact's screening of the gap and the mixing of their states. Barriers read from transistors can be far lower. Only pure Fe, Co and Ni have spin, and no charge density wave is looked for, though a contact's free top layer can relax into one. The sheet can shift one thin slab's work function by up to about 0.3 eV.", "caution": "Some of these results are doubtful; see the notes after them.", "definitions": "The electron barrier is the sheet's conduction edge less the Fermi level, and the hole barrier the Fermi level less its valence edge. The spacing is between the two facing planes of atoms. The work of separation parts the two without letting either relax.", "free_sheet": {"structure": "honeycomb", "lattice_A": [2.499, 2.499], "ionisation_energy_eV": 6.576, "electron_affinity_eV": 0.955}, "values": {"electron_barrier_eV": 1.863, "hole_barrier_eV": 3.757, "work_function_of_slab_underside_eV": 4.898, "vacuum_level_change_on_adding_sheet_eV": -1.61, "rigid_work_of_separation_J_per_m2": 1.175, "spacing_between_outer_planes_A": 2.082}, "cells": [{"contact_thickness": "5 planes", "contact_strains": [0.0198, 0.0198], "area_A2": 5.41, "weight": 0.5, "values": {"electron_barrier_eV": 1.873, "hole_barrier_eV": 3.748, "work_function_of_slab_underside_eV": 4.905, "vacuum_level_change_on_adding_sheet_eV": -1.611, "rigid_work_of_separation_J_per_m2": 1.189, "spacing_between_outer_planes_A": 2.086}, "largest_force_eV_per_A": 0.017, "structure_from_learned_potential": {"cell_A": [[2.499, 0.0, 0.0], [-1.25, 2.165, 0.0], [0.0, 0.0, 23.89]], "symbols": ["B", "N", "Ni", "Ni", "Ni", "Ni", "Ni"], "positions_A": [[1.251, 0.718, 16.748], [1.251, 2.161, 16.89], [-0.003, 0.001, 14.846], [0.0, 1.443, 12.864], [1.25, 0.722, 10.894], [0.0, 0.0, 8.938], [0.0, 1.443, 7.0]]}, "structure_after_dft": {"cell_A": [[2.499, 0.0, 0.0], [-1.25, 2.165, 0.0], [0.0, 0.0, 23.89]], "symbols": ["B", "N", "Ni", "Ni", "Ni", "Ni", "Ni"], "positions_A": [[1.247, 0.72, 16.919], [1.247, 2.163, 17.019], [-0.001, 0.0, 14.883], [0.0, 1.443, 12.908], [1.25, 0.722, 10.914], [0.0, 0.0, 8.922], [0.0, 1.443, 6.968]]}}, {"contact_thickness": "6 planes", "contact_strains": [0.0198, 0.0198], "area_A2": 5.41, "weight": 0.5, "values": {"electron_barrier_eV": 1.854, "hole_barrier_eV": 3.767, "work_function_of_slab_underside_eV": 4.89, "vacuum_level_change_on_adding_sheet_eV": -1.61, "rigid_work_of_separation_J_per_m2": 1.162, "spacing_between_outer_planes_A": 2.078}, "largest_force_eV_per_A": 0.019, "structure_from_learned_potential": {"cell_A": [[2.499, 0.0, 0.0], [-1.25, 2.165, 0.0], [0.0, 0.0, 25.86]], "symbols": ["B", "N", "Ni", "Ni", "Ni", "Ni", "Ni", "Ni"], "positions_A": [[1.252, 0.719, 18.718], [1.253, 2.162, 18.86], [-0.002, 0.002, 16.816], [0.0, 1.443, 14.835], [1.25, 0.722, 12.865], [0.0, 0.0, 10.895], [0.0, 1.443, 8.939], [1.25, 0.722, 7.0]]}, "structure_after_dft": {"cell_A": [[2.499, 0.0, 0.0], [-1.25, 2.165, 0.0], [0.0, 0.0, 25.86]], "symbols": ["B", "N", "Ni", "Ni", "Ni", "Ni", "Ni", "Ni"], "positions_A": [[1.248, 0.72, 18.868], [1.248, 2.164, 18.97], [-0.001, 0.001, 16.841], [0.0, 1.443, 14.867], [1.25, 0.722, 12.886], [0.0, 0.0, 10.9], [0.0, 1.443, 8.918], [1.25, 0.722, 6.967]]}}], "notes_on_the_results": {"notes": ["the sheet is chemically bound, by over 1 J/m², so mixed states may lie in its gap, and the barriers only say where the free sheet's edges would lie"]}, "run_times": ["starting structure from the learned potential PET-MAD, 2 runs (7 to 8 atoms): 33 s each on 16 vCPUs (Intel Xeon).", "r²SCAN+rVV10 relaxation in our DFT code, 2 runs (7 to 8 atoms): 94 to 97 s each on 16 vCPUs (AMD EPYC).", "r²SCAN+rVV10 single point in our DFT code, 2 runs (7 to 8 atoms): 188 to 287 s each on 16 vCPUs (AMD EPYC).", "r²SCAN+rVV10 single points on the whole and its two parts in our DFT code, 2 runs (7 to 8 atoms): 63 to 103 s each on 16 vCPUs (AMD EPYC)."]}